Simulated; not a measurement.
{"formula": "TaV2", "space_group": "Fd-3m", "property": "relaxed structure and ground state", "method": {"name": "r²SCAN", "program": "dft", "spin_orbit_shift_from": {"band gap": "r²SCAN+SOC", "formation energy": "r²SCAN+SOC"}, "in_general": "The crystal is relaxed with density functional theory in a plane-wave PAW code, using r²SCAN, a meta-GGA functional, with spin. DFT starts from a learned potential's guess (PET-MAD or PET-OMat) where that lies near the starting structure, and from the starting structure too where the guess goes far. A few collinear magnetic orders are tried wherever a moment survives, and the relaxation keeps the starting symmetry unless such an order lowers it. All this is at 0 K, for perfectly ordered crystals, without zero-point energy, spin–orbit coupling, a Hubbard U or long-range dispersion forces."}, "values": {"volume_Å3_per_atom": 14.91, "density_g_per_cm3": 10.5, "formation_energy_eV_per_atom": -0.122, "cohesive_energy_eV_per_atom": 5.89, "band_gap_eV": 0.0, "formation_energy_with_spin_orbit_eV_per_atom": -0.129, "band_gap_with_spin_orbit_eV": 0.0, "magnetic_order": "none"}, "structure": {"origin_choice": 2, "cell": {"a": 7.099}, "sites": [["Ta", "8a", 0.125, 0.125, 0.125], ["V", "16d", 0.5, 0.5, 0.5]], "relaxed_in": "r²SCAN", "starting_structure": "a measured one from the Crystallography Open Database", "before_relaxation": {"space_group": "Fd-3m", "origin_choice": 2, "cell": {"a": 7.16}, "sites": [["Ta", "8a", 0.125, 0.125, 0.125], ["V", "16d", 0.5, 0.5, 0.5]]}}, "measured": ["Measured at an unlisted temperature: a = 7.160 Å (Vestnik Moskovskogo Universiteta, Khimiya 11, 696, 1970; COD 1527465). The relaxed volume is 2.5% smaller."], "notes_on_the_results": {"notes": ["Relaxed TaV₂: space group Fd-3m, 6 atoms in the primitive cell, 14.91 Å³ per atom, 10.50 g/cm³", "Neighbours: Ta has 12 V at 2.94 Å and 4 Ta at 3.07 Å. V has 6 V at 2.51 Å and 6 Ta at 2.94 Å [icosahedron].", "Formation energy: −0.122 eV per atom, from bcc Ta (space group Im-3m) and bcc V (space group Im-3m).", "Magnetism: no moments. No lower state came from starting with parallel or opposed spins. The first, coarse run had moments, which died in the relaxation.", "Band gap (r²SCAN): none, so it is a metal. The density of states at the Fermi level, averaged over about 0.1 eV, is 1.72 per eV per atom.", "In r²SCAN it is a metal with spin–orbit coupling and without it. The coupling lowers the density of states at the Fermi level by 0.33 per eV per atom, to 1.39.", "In r²SCAN the coupling lowers the formation energy by 0.007 eV per atom, to −0.129."]}, "run_times": {"this_calculation": ["r²SCAN single point, 12 runs: from 4 s (6 atoms, 5×5×5 k-mesh, spin-polarised) to 24 s (12 atoms, 256 k-points, spin-polarised, light settings) on 4 vCPUs, summing to 2.2 min.", "r²SCAN relaxation, 2 runs (6 atoms, 432 k-points, spin-polarised, 2 steps): 6 to 8 s each on 4 vCPUs (Intel Xeon).", "r²SCAN single point with band energies (6 atoms, 8×8×8 k-mesh, bands at 96 k-points): 6 s on 4 vCPUs (Intel Xeon).", "r²SCAN single point with density of states (6 atoms, 6×6×6 k-mesh, 12×12×12 k-mesh for the density of states): 10 s on 4 vCPUs (Intel Xeon).", "r²SCAN+SOC single point with density of states (6 atoms, 6×6×6 k-mesh, 12×12×12 k-mesh for the density of states): 16 s on 16 vCPUs (Intel Xeon).", "Together these used 15 vCPU-minutes."]}}